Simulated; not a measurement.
{"formula": "PrCdTl", "space_group": "P6_3/mmc", "property": "plasma frequency and Fermi velocity", "method": {"name": "r²SCAN", "program": "Our DFT code and BoltzTraP2 26.3.1", "known_error": "In our tests on 28 metals, its plasma frequencies missed the measured ones by 13% in the median and were mostly too high, most of all in the magnets Fe and FeSn, at 1.7 and 2.6 times the measured."}, "notes": ["BoltzTraP2 interpolated the bands from 1729 irreducible k-points. The sums over the Fermi surface are at 300 K, without spin–orbit coupling. The plasma frequency is Drude's, unscreened. All electrons are taken to have one mean free path λ, which isn't calculated. Correlations that make electrons heavier are left out.", "These are the figures of the magnetic order that is given, and can change much with that order.", "The remaining notes are on the crystal's structure and ground state.", "A real form can lie above another if it is made at high pressure or temperature. DFT can also misrank two forms, as r²SCAN puts rutile above anatase, and hcp Co above bcc.", "Pr is calculated as trivalent, with its 4f electrons held in the core, so their moment and levels are left out. Its PAW file is pslibrary's, regenerated with an added f projector that was set by agreement with VASP.", "The ground state's values with spin–orbit coupling are our DFT code's without it, plus the changes that VASP finds in r²SCAN, since our DFT code can't add it with our PAW files that hold 4f electrons in the core."], "caution": "The crystal's structure or ground state is in some doubt; see the notes after the results.", "structure": {"cell": {"a": 4.972, "c": 7.659}, "sites": [["Pr", "2a", 0, 0, 0], ["Cd", "2c", "1/3", "2/3", 0.25], ["Tl", "2d", "1/3", "2/3", 0.75]], "relaxed_in": "r²SCAN", "starting_structure": "a calculated one from the Materials Project"}, "values": {"plasma_frequency_eV": 3.43, "rms_fermi_velocity_1e5_m_per_s": 5.0, "resistivity_times_mean_free_path_1e-16_ohm_m2": 22.9, "lowest_plasma_frequency_eV": 3.39, "highest_plasma_frequency_eV": 3.45, "resistivity_times_mean_free_path_along_best_axis_1e-16_ohm_m2": 20.2, "resistivity_times_mean_free_path_along_worst_axis_1e-16_ohm_m2": 24.6, "spin_polarisation_of_current_percent": -20}, "ground_state": {"method": "r²SCAN", "program": "our DFT code", "energy_above_hull_meV_per_atom": 53, "magnetic_order_without_4f_moments": "ferromagnetic", "kind_of_order_is_decided_in_this_method": false}, "notes_on_the_results": {"notes": ["The plasma frequency is 3.45 eV in the ab plane and 3.39 along c, with a root mean square of 3.43.", "The resistivity times λ is 24.6 × 10⁻¹⁶ Ω m² in the ab plane and 20.2 along c, with a harmonic mean of 22.9.", "The mean plasma frequency is 2.17 eV for the majority spin and 2.66 eV for the minority spin, which add in squares. In these sums the two spins have 0.17 and 0.32 states per eV and atom, with root-mean-square velocities of 5.39 and 4.79 × 10⁵ m/s. With one relaxation time, the current's spin polarisation is 20%, in favour of the minority spin.", "The remaining notes are on the crystal's structure and ground state.", "The crystal lies 53 meV per atom above another structure of this formula, one from OQMD in space group P6_3mc.", "DFT often gives a metal weak moments, outside its 4f shells, that the real one lacks, so this one's may not be real."]}, "run_times": {"this_property": ["Our DFT code, r²SCAN single point with band energies, 10 runs (6 atoms, 700 k-points, spin-polarised): from 12 s (bands at 56 k-points) to 35 s (bands at 865 k-points) on 16 vCPUs (AMD EPYC), summing to 3.7 min.", "BoltzTraP2, band interpolation and Boltzmann transport, 5 runs (6 atoms): from 9 s (12 bands, 56 irreducible k-points) to 32 s (12 bands, 1,729 irreducible k-points) on 4 vCPUs (AMD EPYC), summing to 74 s.", "Together these used 65 vCPU-minutes."]}}